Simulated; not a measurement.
{"formula": "SmF3", "space_group": "Pnma", "property": "phonon spectrum", "method": {"name": "harmonic phonons by finite displacements in r²SCAN", "program": "Our DFT code for the forces and phonopy 4.13 for the interpolation, with our own scripts for the force constants and sums", "known_error": "In our tests of r²SCAN on insulators without moments, the highest optical frequency at Γ, without any longitudinal shift, was typically 1.3% from the measured one (91 crystals) and the entropy at 298 K 1.2% (62), with nine in ten within about 6 and 4%, but one soft polar mode was 30% too low."}, "notes": ["The force constants are from frozen waves at 12 distinct wavevectors, on a superlattice that is at least 13 Å across.", "The LO–TO splitting is from Born charges and ε∞ found by perturbation theory in our DFT code with r²SCAN.", "The sums over the modes are given whether or not the crystal survives to each temperature, and leave out anharmonicity and thermal expansion.", "The sums also lack the part of the 4f electrons that are held in the core.", "An instability between the calculated wavevectors could be missed, as could a weak one to a uniform strain.", "The Debye temperature is that of a Debye spectrum with the same mean frequency, and can lie far from the usual one, which rests on the sound waves.", "The dispersion's lines are in the reciprocal axes of the conventional cell, and run from Γ up to the wave that doubles the primitive cell. A point with * is interpolated, which is least sure for the lowest branches, and can make a real mode imaginary. At ζ = 0 the longitudinal modes have their shift for that direction.", "Wavevectors q are in the reciprocal axes of the conventional cell.", "Our tests of these vibrations against measurement had no crystal with a partly filled 4f shell in the core.", "The remaining notes are on the crystal's structure and ground state.", "Sm is calculated as trivalent, with its 4f electrons held in the core, so their moment and levels are left out. Its PAW file is pslibrary's, regenerated with an added f projector that was set by agreement with VASP.", "Sm's empty 4f level may really lie below the conduction band, and narrow the gap.", "The gap in r²SCAN is usually too narrow, unless a real 4f level lies inside it."], "structure": {"cell": {"a": 6.637, "b": 7.023, "c": 4.385}, "sites": [["Sm", "4c", 0.1318, 0.25, 0.0657], ["F", "4c", 0.4811, 0.25, 0.9241], ["F", "8d", 0.1652, 0.5647, 0.8922]], "relaxed_in": "r²SCAN", "starting_structure": "a measured one from the Crystallography Open Database"}, "values": {"has_imaginary_modes": false, "highest_frequency_cm-1": 496, "optical_frequencies_at_gamma_cm-1": [90, 97, 114, 120, 126, 130, 131, 144, 157, 166, 176, 186, 196, 202, 210, 215, 215, 230, 232, 248, 250, 251, 258, 270, 272, 285, 303, 311, 325, 327, 330, 331, 332, 332, 347, 353, 358, 372, 379, 391, 395, 421, 426, 480, 496], "frequencies_at_zone_boundary_cm-1": {"q = (0, 1/2, 0)": [64, 64, 65, 65, 117, 117, 123, 123, 123, 123, 151, 151, 154, 154, 174, 174, 222, 222, 231, 231, 232, 232, 244, 244, 255, 255, 273, 273, 300, 300, 314, 314, 332, 332, 342, 342, 344, 344, 367, 367, 388, 388, 399, 399, 462, 462, 490, 490], "q = (1/2, 0, 0)": [71, 71, 73, 73, 100, 100, 123, 123, 134, 134, 163, 163, 169, 169, 175, 175, 198, 198, 216, 216, 221, 221, 272, 272, 274, 274, 281, 281, 289, 289, 320, 320, 321, 321, 335, 335, 350, 350, 352, 352, 390, 390, 415, 415, 437, 437, 495, 495], "q = (0, 1/2, 1/2)": [81, 81, 111, 111, 124, 124, 148, 148, 152, 152, 160, 160, 169, 169, 178, 178, 193, 193, 203, 203, 236, 236, 236, 236, 262, 262, 262, 262, 290, 290, 300, 300, 321, 321, 333, 333, 350, 350, 360, 360, 398, 398, 406, 406, 456, 456, 478, 478], "q = (1/2, 1/2, 0)": [83, 83, 83, 83, 112, 112, 112, 112, 146, 146, 146, 146, 176, 176, 176, 176, 195, 195, 195, 195, 242, 242, 242, 242, 281, 281, 281, 281, 310, 310, 310, 310, 322, 322, 322, 322, 359, 359, 359, 359, 395, 395, 395, 395, 474, 474, 474, 474], "q = (1/2, 0, 1/2)": [93, 93, 94, 94, 104, 104, 130, 130, 168, 168, 172, 172, 177, 177, 177, 177, 207, 207, 208, 208, 210, 210, 238, 238, 254, 254, 283, 283, 294, 294, 316, 316, 318, 318, 327, 327, 341, 341, 350, 350, 393, 393, 395, 395, 469, 469, 477, 477], "q = (0, 0, 1/2)": [93, 93, 95, 95, 120, 120, 137, 137, 145, 145, 173, 173, 178, 178, 183, 183, 185, 185, 214, 214, 224, 224, 250, 250, 260, 260, 271, 271, 274, 274, 311, 311, 319, 319, 335, 335, 342, 342, 354, 354, 393, 393, 394, 394, 462, 462, 486, 486], "q = (1/2, 1/2, 1/2)": [98, 98, 98, 98, 128, 128, 128, 128, 148, 148, 148, 148, 181, 181, 181, 181, 208, 208, 208, 208, 225, 225, 225, 225, 272, 272, 272, 272, 300, 300, 300, 300, 325, 325, 325, 325, 344, 344, 344, 344, 413, 413, 413, 413, 462, 462, 462, 462]}, "dispersion_cm-1": {"(ζ, 0, 0)": {"ζ = 0": [0, 0, 0, 90, 97, 114, 120, 126, 130, 131, 144, 157, 166, 176, 186, 196, 202, 210, 215, 215, 232, 247, 250, 251, 257, 270, 272, 285, 299, 303, 325, 327, 330, 331, 332, 332, 347, 353, 358, 359, 379, 391, 395, 421, 426, 452, 489, 496], "ζ = 1/4*": [36, 38, 68, 98, 98, 104, 108, 120, 127, 134, 148, 161, 173, 181, 190, 190, 197, 201, 202, 216, 229, 232, 258, 263, 267, 275, 277, 282, 294, 298, 321, 324, 326, 327, 332, 340, 345, 347, 356, 357, 384, 394, 400, 423, 426, 448, 491, 496], "ζ = 1/2": [71, 71, 73, 73, 100, 100, 123, 123, 134, 134, 163, 163, 169, 169, 175, 175, 198, 198, 216, 216, 221, 221, 272, 272, 274, 274, 281, 281, 289, 289, 320, 320, 321, 321, 335, 335, 350, 350, 352, 352, 390, 390, 415, 415, 437, 437, 495, 495]}, "(0, ζ, 0)": {"ζ = 0": [0, 0, 0, 90, 97, 114, 120, 126, 130, 131, 144, 157, 166, 176, 186, 202, 210, 215, 215, 230, 231, 236, 248, 250, 251, 257, 270, 272, 303, 309, 311, 325, 327, 330, 331, 332, 332, 347, 358, 372, 379, 391, 395, 421, 426, 480, 496, 496], "ζ = 1/4*": [33, 34, 69, 85, 89, 114, 124, 125, 127, 128, 146, 155, 164, 167, 175, 189, 216, 220, 226, 230, 232, 238, 239, 246, 252, 266, 268, 272, 302, 306, 307, 321, 328, 330, 337, 337, 337, 361, 361, 365, 371, 383, 409, 418, 430, 483, 487, 494], "ζ = 1/2": [64, 64, 65, 65, 117, 117, 123, 123, 123, 123, 151, 151, 154, 154, 174, 174, 222, 222, 231, 231, 232, 232, 244, 244, 255, 255, 273, 273, 300, 300, 314, 314, 332, 332, 342, 342, 344, 344, 367, 367, 388, 388, 399, 399, 462, 462, 490, 490]}, "(0, 0, ζ)": {"ζ = 0": [0, 0, 0, 90, 97, 114, 120, 126, 130, 131, 157, 166, 176, 182, 186, 196, 202, 210, 215, 225, 230, 232, 248, 250, 251, 270, 272, 285, 286, 303, 311, 327, 330, 331, 332, 332, 347, 353, 358, 372, 379, 389, 395, 411, 426, 471, 480, 496], "ζ = 1/4": [52, 57, 90, 94, 102, 117, 131, 137, 139, 144, 149, 159, 173, 185, 193, 195, 202, 203, 207, 226, 230, 233, 243, 245, 247, 264, 269, 276, 276, 292, 317, 322, 323, 324, 327, 341, 344, 349, 358, 359, 377, 384, 397, 406, 447, 476, 483, 487], "ζ = 1/2": [93, 93, 95, 95, 120, 120, 137, 137, 145, 145, 173, 173, 178, 178, 183, 183, 185, 185, 214, 214, 224, 224, 250, 250, 260, 260, 271, 271, 274, 274, 311, 311, 319, 319, 335, 335, 342, 342, 354, 354, 393, 393, 394, 394, 462, 462, 486, 486]}}, "density_of_states": {"bin_width_cm-1": 25, "percent_of_modes": [0, 1, 2, 6, 6, 7, 7, 8, 8, 6, 7, 6, 7, 10, 4, 4, 4, 1, 4, 4]}, "mean_frequency_cm-1": 258, "mean_frequency_by_element_cm-1": {"Sm": 153, "F": 293}, "debye_temperature_of_the_mean_frequency_K": 494, "widest_gap_cm-1": 0, "zero_point_energy_meV_per_atom": 47.9, "vibrational_free_energy_meV_per_atom": {"50 K": 48, "100 K": 46, "200 K": 34, "298 K": 14, "600 K": -90, "1000 K": -284}, "vibrational_entropy_J_per_K_mol_atoms": {"50 K": 1.4, "100 K": 6.0, "200 K": 16.1, "298 K": 24.2, "600 K": 40.3, "1000 K": 52.7}, "isochoric_heat_capacity_J_per_K_mol_atoms": {"50 K": 3.5, "100 K": 10.3, "200 K": 18.5, "298 K": 21.6, "600 K": 24.0, "1000 K": 24.6}, "isochoric_specific_heat_at_298_K_J_per_g_K": 0.417, "mean_on_site_force_constant_N_per_m": {"Sm": 254, "F": 108}, "rms_displacement_along_one_axis_at_298_K_Å": {"Sm": 0.064, "F": 0.093}, "rms_displacement_along_one_axis_at_0_K_Å": {"Sm": 0.03, "F": 0.06}, "rms_displacement_by_axis_at_298_K_Å": {"Sm": {"a": 0.063, "b": 0.061, "c": 0.068}, "F": {"a": 0.09, "b": 0.094, "c": 0.097}}}, "measured": ["Measured on SmF3 (phase not stated): heat capacity 96.2 J/(mol K), or 24.1 J/(K·mol of atoms) (298 K).", "Measured on SmF3 (phase not stated): heat capacity 96.2 J/(mol K) (298 K).", "Measured on SmF3 (phase not stated): standard entropy 119.2 J/(mol K) (298 K)."], "ground_state": {"method": "r²SCAN", "program": "our DFT code", "energy_above_hull_meV_per_atom": 0, "magnetic_order_without_4f_moments": "none"}, "notes_on_the_results": {"notes": ["The optical frequencies at Γ are without the shift of the longitudinal modes, which takes none above the highest.", "The zone's boundary is listed only where a wave doubles the cell. The softest mode there has 79% of its kinetic energy on Sm and 21% on F, and moves the atoms mostly along a. Sm moves furthest.", "The spectrum has no gap wider than 6 cm⁻¹."]}, "run_times": {"this_property": ["Our DFT code, r²SCAN single point, 15 runs (16 atoms, 64 k-points): 23 to 44 s each on 4 vCPUs (AMD EPYC), summing to 8.0 min.", "Our DFT code, r²SCAN single point, 71 runs: from 12 s (32 atoms, 32 k-points) to 47 s (64 atoms, 16 k-points) on 16 vCPUs (AMD EPYC), summing to 28 min.", "Our DFT code, r²SCAN DFPT permittivity and Born charges with their ground state (16 atoms, 48 k-points): 52 s on 16 vCPUs (AMD EPYC).", "phonopy, phonon spectrum and thermal properties from given force constants (16 atoms): 3 s on 4 vCPUs (AMD EPYC).", "phonopy, phonon density of states from given force constants (16 atoms): 2 s on 4 vCPUs (AMD EPYC).", "phonopy, phonon dispersion from given force constants (16 atoms): 2 s on 4 vCPUs (AMD EPYC).", "Together these used 8.2 vCPU-hours."]}}